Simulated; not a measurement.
{"formula": "BaFeC", "space_group": "P4/nmm", "property": "magnetic ground state among collinear orders", "method": {"name": "r²SCAN+rVV10", "program": "dft", "known_error": "On metals of V to Ni other than oxides and halides in our tests, it told rightly whether a magnet has a net moment or is an antiferromagnet in 82 of 96, made strong magnets' net moments 14% too large on average, and gave moments to 13 of 22 that have no magnetic order. Its competing phases and elements may have used any of our builds. Put on one zero, their energies agreed within 0.13 meV per atom in nine of ten, but about one magnetic run in fifty ended in another state."}, "notes": ["The moments are spins alone, and a site's is that within a sphere whose radius is about 0.4 of its atom's shortest bond.", "r²SCAN puts the magnetic metals Cr, Fe and Co too low in energy beside many of their compounds, so one that has been made can seem unstable, most of all where that element is among its competing phases.", "Plain r²SCAN's moments in the antiferromagnetic metals that we tested were about right where the measured ones are large, but 1 to 2 μB too high where those are about 2 μB or less. Plain r²SCAN also gives moments, small or large, to many metals that have no magnetic order."], "caution": "Some of these results are doubtful; see the notes after them.", "structure": {"origin_choice": 2, "cell": {"a": 3.575, "c": 9.526}, "sites": [["Ba", "2c", 0.25, 0.25, 0.2828], ["Fe", "2a", 0.75, 0.25, 0], ["C", "2c", 0.25, 0.25, 0.9181]], "relaxed_in": "r²SCAN+rVV10", "starting_structure": "a calculated one from the Alexandria database"}, "values": {"magnetic_order": "antiferromagnetic", "kind_of_order_is_decided_in_this_method": true, "net_moment_μB_per_formula_unit": 0.0, "site_moments_μB": {"Ba": [0.08, -0.08], "Fe": [1.55, -1.55]}, "list_of_orders_from_another_structure_or_filling": [{"order": "an order that has the ground state's share of opposed spins among its nearest pairs (spins opposed in all of the Fe–Fe pairs at 2.53 Å, none at 3.57 Å and none at 9.58 Å)", "energy_meV_per_magnetic_atom": -67}, {"order": "spins opposed in all of the Fe–Fe pairs at 2.53 Å, none at 3.57 Å and all at 9.58 Å", "energy_meV_per_magnetic_atom": -66}, {"order": "spins opposed in half of the Fe–Fe pairs at 2.53 Å, half at 3.57 Å and all at 9.58 Å (1.1 μB on Fe)", "energy_meV_per_magnetic_atom": -23}, {"order": "parallel spins (0.8 μB on Fe)", "energy_meV_per_magnetic_atom": 0}]}, "ground_state": {"method": "r²SCAN+rVV10", "program": "dft", "energy_above_hull_meV_per_atom": 169}, "notes_on_the_results": {"notes": ["By their coarse meshes of k-points, the list's energies can be several meV off.", "The runs in the list of orders may have had another structure, spin state or filling of the orbitals than the ground state, so their energies needn't measure the coupling of its spins.", "Spins are opposed in all of the Fe–Fe pairs at 2.53 Å and in none at 3.57 Å. The spins form alternating (100) layers, 1.8 Å apart.", "This is the lowest state found from 24 collinear starts and from another calculation's result. The list's distances and energies, per Fe, are from rougher runs with fewer k-points, on one structure close to the final one. With the two compared states relaxed and with the full k-points, this state lies 38 meV per Fe below parallel spins. The two may differ in their structure, moments or orbitals as well as their order, so that needn't be a coupling of the spins, and the lead may be smaller. The list leaves out further states.", "Parallel spins end 11.8 meV per Fe lower from a later start than from an earlier one, which may come from another structure, other moments or another filling of the orbitals.", "The search for the ground state also went on from the structure and moments of another calculation of this crystal, which had ended lower than its usual starts, and whose times aren't counted here."]}}